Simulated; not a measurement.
{"formula": "K2TiO3", "space_group": "Cmcm", "property": "point defect", "of": {"defect": "Ta on Ti's site"}, "method": {"name": "r²SCAN supercell at one k-point, searched from several starting structures in PBEsol, relaxed in VASP, given its energies by single points in our DFT code, corrected for its size, and set against HSE06's band edges", "program": "VASP 6.6.1 for the supercells' structures, with our DFT code for their energies, our DFT code for the band edges and the permittivity, and pydefect 0.10.1 for the correction", "known_error": "Twenty donors' levels were 0.15 eV from measured ones on average, but the seven deeper than 0.1 eV were 0.4 off and the worst 1.4; formation energies were 0.5 eV off for Schottky and Frenkel pairs, nearly all in halides, and a like calculation of neutral oxygen vacancies was 0.8 eV off. All those tests but the oxygen vacancies' had VASP's energies for the supercells, and not our DFT code's. The cells weren't relaxed again in our DFT code, which would usually change the energies only slightly. A capture's relaxation and emission peak are more sensitive to that."}, "notes": ["Charges from +1 to −1 were calculated, in a supercell of 72 atoms whose images lie 10.0 Å apart. There, at one mean-value k-point, away from Γ, VASP relaxed ten defect structures with PBEsol, and then, with r²SCAN, the best at each charge that the defect held. A relaxation stops, often at its first step in the second functional, once it is predicted to gain under 4 meV more in the first or 8 meV in the second, and that gain is counted. One that runs out of steps may have up to 50 meV left. The size correction (after Kumagai and Oba) uses a static permittivity of 7 to 24 by axis.", "Only the nearest neighbours are listed, so longer bonds may be left out. In such a compound of Ti, HSE06's gap may be too wide as well as too narrow, and the levels' depths err with it. The edges' error also passes into the formation energies of charged states, and of those with a shallow or localised carrier.", "Spin–orbit coupling is left out, though it is strong in the 5d shell of Ta, so any level or spin that involves that shell is less sure.", "The remaining notes are on the crystal's structure and ground state.", "In a wide-gap oxide of Ti, V, Nb, Ta, Mo or W, the gap in r²SCAN is typically 0 to 15% below the measured edge of absorption, by our tests."], "caution": "Some of these results are doubtful; see the notes after them.", "values": {"host_band_gap_eV": 5.19, "stable_charges": [1, 0], "further_charges_may_be_stable": true, "transition_levels": [{"charges": "+1/0", "above_valence_band_eV": 3.8, "below_conduction_band_eV": 1.39, "kind": "electron localised at the defect"}], "formation_energy_with_fermi_level_at_valence_band_top_eV": {"+1": -3.63, "0": 0.17}, "formation_energy_with_fermi_level_in_mid_gap_eV": -1.03, "growth_for_these_energies": {"favours_the_defect": "most", "chemical_potentials_from_elements_at_0_K_eV": {"Ta": 0.0, "Ti": -1.2}, "in_equilibrium_with": ["elemental Ta", "solid K₃TaO₄ (structure by analogy)", "solid KTaO₃ from the Materials Project"]}, "unpaired_electrons": {"+1": 0, "0": 1}, "capture_of_a_carrier": {"charge_before": 0, "captures": "hole", "zero_phonon_line_eV": 3.8, "relaxation_energy_eV": 1.01, "mean_phonon_energy_meV": 73, "huang_rhys_factor": 13.7, "classical_barrier_to_nonradiative_capture_eV": 1.94, "emission_peak_if_radiative_eV": 2.79, "emission_width_at_300_K_eV": 0.68}}, "structure": {"cell": {"a": 10.029, "b": 6.955, "c": 5.446}, "sites": [["K", "8g", 0.1624, 0.1482, 0.25], ["Ti", "4c", 0, 0.5852, 0.25], ["O", "4c", 0, 0.8379, 0.25], ["O", "8e", 0.3737, 0, 0]], "relaxed_in": "r²SCAN", "starting_structure": "a calculated one from the Materials Project"}, "ground_state": {"method": "r²SCAN", "program": "our DFT code", "energy_above_hull_meV_per_atom": 0, "magnetic_order": "none"}, "notes_on_the_results": {"notes": ["Aligned by the mean electrostatic potential, HSE06's valence-band top lies 0.69 eV below r²SCAN's, and its conduction-band bottom 0.54 eV above r²SCAN's, whose gap is 3.96 eV with the supercell's settings. Unless it is said below, a deep level stays put while those edges move, so its depth changes by that edge's shift.", "The formation energies and levels are from single points in our DFT code with r²SCAN, at the same k-point, on the structures that VASP relaxed: the perfect cell's and the defect's at charges of +1, 0 and −1, and also as the trapped electron distorts it. The elements' energies are our DFT code's too, as the chemical potentials are. The structures, the spins, the orbitals that decide which states count and the relaxation that follows a capture are VASP's. So are r²SCAN's own gap and band edges above, and the energy by which the perfect crystal traps a carrier, which therefore compares only roughly with the energies here.", "At the level (+1/0) the electron is localised on a single Ti (one with 5 O neighbours). Its energy is taken from the orbital that it fills, in the distorted cell with that orbital empty, since r²SCAN would spread it out, and moves with the conduction-band bottom from r²SCAN to HSE06. It isn't known whether the defect can turn negative, since no starting structure put a second electron into the first one's distortion.", "At a charge of +1, it has 5 O at 1.83 to 1.96 Å, where Ti had 5 O at 1.76 to 1.95 Å. At a charge of 0 the defect has the localised electron. 78% of its orbital is on one Ti, with 7% on another Ti nearby. The first Ti's 5 bonds to O, of 1.75 to 2.01 Å, lengthen by between 0.03 and 0.10 Å.", "At a charge of 0 the defect can capture a hole from the valence-band top, which frees 3.80 eV. The atoms then move, by 1.5 amu^½ Å in mass-weighted distance, and give 1.01 eV to phonons, so the emission peaks at 2.79 eV. Of that relaxation, 0.40 eV is the correction for the cell's size, mostly for the ions' polarisation beyond it. The motion and its forces are only those within the cell. By the forces that set off that motion, the phonons' mean energy is 73 meV, and so the Huang–Rhys factor is 14. That makes the band 0.64 eV wide at half its height in the cold, and 0.68 eV at 300 K. The two states' parabolas cross 1.9 eV up, which is the classical barrier to capture without light. Any error in HSE06's gap passes into these energies. Stiff modes rule the phonons' mean energy, so the Huang–Rhys factor is a lower bound. This isn't the light of a transition within Ta's own d or f shells, which wasn't calculated. The hole is taken from its band's edge, though by this method it first traps itself in this crystal, by 0.72 eV, which would lower the zero-phonon line by as much. In our tests in GaN, this method's emission peaks were 0.15 to 0.9 eV too low.", "Where Ta has a partly filled d or f shell, its levels are less sure, since r²SCAN misplaces such a shell. At a charge of −1 the extra electrons spread widely from each of the search's usual starting structures that settled in PBEsol, whose conduction band lies too low. So four distorted starting structures were relaxed again at a k-point where that band lies 0.22 eV higher. None gave a settled structure with those electrons localised in the gap. A DX centre isn't ruled out.", "By this method an electron also traps itself in the perfect crystal, by 0.59 eV, so no more than the rest of its depth binds it to the defect.", "O₂ is taken as no richer than at 1000 K and 1 bar, and all else is at 0 K. With the Fermi level less than 3.63 eV above the valence-band top its energy is below zero, so it would form until it had pushed the Fermi level back."]}, "run_times": {"this_property": ["Our DFT code, r²SCAN single point (12 atoms, 75 k-points): 8 s on 4 vCPUs (AMD EPYC).", "Our DFT code, HSE06 single point with band energies (12 atoms, 36 k-points, bands at 2 k-points): 36 s on 16 vCPUs (AMD EPYC).", "Our DFT code, r²SCAN single point with band energies (12 atoms, 90 k-points, bands at 4 k-points): 8 s on 4 vCPUs (AMD EPYC).", "Our DFT code, r²SCAN DFPT Γ-point phonons, permittivity and Born charges with their ground state (12 atoms, 75 k-points, further k-points of its own for the field's response): 27 s on 16 vCPUs (AMD EPYC).", "pydefect, finite-size charge corrections, 15 runs: 2 to 5 s each on 4 vCPUs, summing to 39 s.", "Our DFT code, r²SCAN single point, 5 runs (72 atoms, 1 k-point): from 43 s to 77 s (both of those: charged cell) on 4 vCPUs (Intel Xeon), summing to 4.8 min.", "Our DFT code, r²SCAN single point with band energies (12 atoms, 90 k-points, bands at 16 k-points): 28 s on 4 vCPUs (Intel Xeon).", "Its runs, timed or not, include those on the perfect crystal, and any on an element, but not those behind its hull of competing phases."]}}